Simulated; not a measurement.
{"formula": "SrSnP", "space_group": "P4/nmm", "property": "Mössbauer parameters", "of": {"nucleus": "119Sn"}, "method": {"name": "r²SCAN+rVV10", "program": "dft", "known_error": "In our tests its isomer shifts missed 27 measured ones by 0.12 mm/s on average, and its splittings were typically a quarter off, and too large for tin(II)."}, "notes": ["The parameters are for atoms at rest. The splitting has the sign of eQVzz, for the excited nucleus's tabulated quadrupole moment Q of −132 mb (Stone, IAEA, INDC(NDS)-0833, 2021).", "The isomer shift is against CaSnO₃ or SnO₂, from the density at the nucleus by a straight line that is fitted to measured shifts. How well it ranks similar crystals hasn't been tested.", "Spin–orbit coupling is left out, which can move the gradients at and beside Sn. In our tests it moved some heavy elements' by next to nothing, and Bi's in Bi₂Se₃ by over half."], "values": {"sites": {"Sn": {"isomer_shift_mm_per_s": 2.31, "quadrupole_splitting_mm_per_s": 1.63, "Vzz_1e21_V_per_m2": -19.6, "asymmetry": 0, "Vzz_axis": "along c (towards a neighbouring P)"}}}, "structure": {"origin_choice": 2, "cell": {"a": 4.356, "c": 8.941}, "sites": [["Sr", "2c", 0.25, 0.25, 0.1672], ["Sn", "2c", 0.25, 0.25, 0.5517], ["P", "2c", 0.25, 0.25, 0.8263]], "relaxed_in": "r²SCAN+rVV10", "starting_structure": "a calculated one from the Materials Project"}, "ground_state": {"method": "r²SCAN+rVV10", "program": "dft", "energy_above_hull_meV_per_atom": 0, "magnetic_order": "none"}, "notes_on_the_results": {"notes": ["By Löwdin's projections, Sn's valence shell holds 1.45 s and 2.41 p electrons, of which the p orbital along the axis of Vzz holds 0.85 electrons, and the two across it 0.78 each on average. These counts move charge from anions to cations, so they compare only between sites with like neighbours, and to about 0.03 electron. So small an imbalance says little about the gradient. In a few test crystals an s electron was worth about +3.6 mm/s of shift, and a p electron −0.4."]}, "run_times": {"this_property": ["r²SCAN+rVV10 single point with electric field gradients (6 atoms, 2,366 k-points): 9 s on 16 vCPUs (Intel Xeon).", "r²SCAN+rVV10 single point with electric field gradients (6 atoms, 1,152 k-points): 17 s on 4 vCPUs (Intel Xeon).", "r²SCAN+rVV10 single point (6 atoms, 512 k-points): 11 s on 4 vCPUs (AMD EPYC).", "Together these used 4.3 vCPU-minutes."]}}